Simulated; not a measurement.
{"formula": "LaAg", "space_group": "Pm-3m", "property": "the elastic constants, and the bulk, shear and Young's moduli", "method": {"name": "small strains, starting from the crystal as relaxed in r²SCAN", "program": "VASP 6.6.1", "run_in": "r²SCAN", "as_run": ["VASP strained the relaxed crystal, in r²SCAN."], "in_general": "The cell is strained slightly along each independent direction, its atoms are relaxed, and the elastic constants are read from the stresses, in the ground state's own method and magnetic order. The moduli are Hill's means for a dense polycrystal at 0 K. They say how a perfect crystal gives at first, and nothing of when it yields or breaks. Our DFT code, VASP or ABINIT gives the forces and stresses, and our own scripts fit the constants to them. Outside our DFT code they also relax the atoms, and they correct VASP's stress for its cutoff."}, "notes": ["VASP strained the relaxed crystal, in r²SCAN."], "structure": {"cell": {"a": 3.817}, "sites": [["La", "1a", 0, 0, 0], ["Ag", "1b", 0.5, 0.5, 0.5]], "relaxed_in": "r²SCAN", "starting_structure": "a calculated one from the Materials Project"}, "values": {"bulk_modulus_in_GPa": 55, "shear_modulus_in_GPa": 18, "Young's_modulus_in_GPa": 49}, "notes_on_the_results": {"notes": ["Elastic constants in GPa (atoms relaxed under strains of about 2%): C₁₁ = 72.9, C₁₂ = 46.4, C₄₄ = 22.0.", "A polycrystal, by Hill's mean: bulk modulus 55.3 GPa, shear modulus 18.0 GPa, Young's modulus 48.6 GPa, Poisson's ratio 0.35."]}, "run_times": {"this_calculation": ["The learned potential PET-OMat, finite-difference Hessian to precondition DFT's relaxation, 2 runs (2 atoms): 1 s each on 4 vCPUs (Intel Xeon).", "VASP, r²SCAN relaxation in a fixed cell for the elastic constants, 2 runs (2 atoms, 21×21×21 k-mesh, 1 step): 4.1 to 6.9 min each on 16 vCPUs (AMD EPYC).", "Together these used 2.9 vCPU-hours."]}}